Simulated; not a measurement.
{"series": "Substitutional Al at the Lomer edge dislocation in diamond-cubic elements", "what_changes": "the host", "about": "These values are gathered from the members' own records, and the series may have further members that aren't given here. A pair of members is compared in the methods that have both. The methods disagree on it if two put it in opposite orders, each by more than any stated margin, and it's otherwise too close to tell if one is within that margin. Signs are counted likewise. A percentage is null where the mean size is within the margin. Agreement between methods doesn't show that they're right.", "quantities": [{"quantity": "the binding energy at the best place found, with the Fermi level at mid-gap unless a note says otherwise, in eV (positive for attraction)", "methods_and_checks": ["Plane-wave PAW DFT, on periodic arrays of dislocations 1 to 4 nm apart. r²SCAN relaxed the structures, and the other methods are single points. This kind of calculation missed its small check against measurements. In Si, r²SCAN binds neutral O 44% and neutral B 90% more strongly than measured, and neutral Au 53% more weakly, though measurements average over sites. A weaker check of sites, mostly against images of nitride alloys, passed with 9 of 10: in eight cases in GaN, AlN and diamond (four from one experiment) r²SCAN puts the solute on the observed side of the core, as its size alone would, and in GaN it picks the dislocation that gathers more Al, but not the one that gathers more Mg. Binding energies in other hosts, and the charge levels, are unchecked."], "members": [{"member": "diamond", "note": "Its charge is −1 at the core and −1 in the perfect crystal. Its record lists doubts.", "r²SCAN": 6.0, "HSE06": 6.09, "dielectric-dependent r²SCAN hybrid": 6.14}, {"member": "Si", "note": "Its charge is −1 at the core and −1 in the perfect crystal. Its record lists doubts.", "r²SCAN": 0.99, "HSE06": 1.02, "dielectric-dependent r²SCAN hybrid": 1.02}, {"member": "Ge", "note": "Its charge is −1 at the core and −1 in the perfect crystal. Its Fermi level is 12% of the way up the gap. In r²SCAN the clean cell would itself take up charge at that Fermi level, so the neutral line isn't the true reference there. Its record lists other doubts.", "r²SCAN": 0.59, "HSE06": 0.63, "dielectric-dependent r²SCAN hybrid": 0.61}], "agreement": {"margin": 0.03, "all methods": {"on_each_member's_sign": {"agree": 3, "disagree": 0}, "on_each_pair's_order": {"agree": 3, "disagree": 0}}, "HSE06 against r²SCAN": {"on_each_member's_sign": {"agree": 3, "disagree": 0}, "on_each_pair's_order": {"agree": 3, "disagree": 0}, "mean_difference": 0.0533, "mean_absolute_difference_as_percent_of_the_mean_size": 2.1, "mean_absolute_difference_in_changes_between_members_as_percent_of_their_mean_size": 1.1}, "dielectric-dependent r²SCAN hybrid against r²SCAN": {"on_each_member's_sign": {"agree": 3, "disagree": 0}, "on_each_pair's_order": {"agree": 3, "disagree": 0}, "mean_difference": 0.0633, "mean_absolute_difference_as_percent_of_the_mean_size": 2.5, "mean_absolute_difference_in_changes_between_members_as_percent_of_their_mean_size": 2.2}}}]}